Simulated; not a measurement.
{"formula": "PrPdI", "space_group": "P-3m1", "property": "effective masses", "method": {"name": "r²SCAN+rVV10 without spin–orbit coupling or phonons, as the bare bands' conductivity masses, averaged over each edge's carriers at 300 K", "program": "Our DFT code and BoltzTraP2 26.3.1", "known_error": "We have no test with 4f electrons in the core, and in our tests against HSE06 with spin–orbit coupling, r²SCAN's mean masses were 8% off for the electrons of 12 semiconductors and 13% off for the holes of nine, which were mostly too light."}, "notes": ["A carrier's mass is the harmonic mean over directions.", "The distance to the next band is the least at one k-point, among the states within 0.1 eV of the edge.", "Spin–orbit coupling on its heavy atoms can change the masses markedly.", "Real 4f levels, which are left out, can lie within the gap, and then take the place of a band edge.", "Coordinates of k are in the reciprocal axes of the conventional cell.", "The remaining notes are on the crystal's structure and ground state.", "Pr is calculated as trivalent, with its 4f electrons held in the core, so their moment and levels are left out. Its PAW file is pslibrary's, regenerated with an added f projector that was set by agreement with VASP.", "The ground state's values with spin–orbit coupling are our DFT code's without it, plus the changes that VASP finds in r²SCAN, since our DFT code can't add it with our PAW files that hold 4f electrons in the core."], "caution": "Some of these results are doubtful; see the notes after them.", "values": {"electron_mass_mₑ": 2.3, "electron_masses_by_direction_mₑ": {"in the ab plane": 1.7, "along c": 7.7}, "electron_density_of_states_mass_mₑ": 5.1, "effective_density_of_conduction_states_at_300_K_per_cm3": 2.9e+20, "conduction_bottom_at": "M", "distance_to_the_next_conduction_band_eV": 0.25, "hole_mass_mₑ": 1.2, "hole_masses_by_direction_mₑ": {"in the ab plane": 1.6, "along c": 0.79}, "hole_density_of_states_mass_mₑ": 1.9, "effective_density_of_valence_states_at_300_K_per_cm3": 6.8e+19, "valence_top_at": "Γ", "distance_to_the_next_valence_band_eV": 1.22}, "structure": {"cell": {"a": 4.378, "c": 11.443}, "sites": [["Pr", "2c", 0, 0, 0.168], ["Pd", "2d", "1/3", "2/3", 0.0303], ["I", "2d", "1/3", "2/3", 0.6471]], "relaxed_in": "r²SCAN+rVV10", "starting_structure": "a calculated one from the Alexandria database"}, "ground_state": {"method": "r²SCAN+rVV10", "program": "our DFT code", "energy_above_hull_meV_per_atom": 19, "magnetic_order_without_4f_moments": "none"}, "notes_on_the_results": {"notes": ["HSE06 puts the valence top near k = (0, 0.3, 0.45), so the holes' masses may differ from these.", "The remaining notes are on the crystal's structure and ground state.", "The crystal's relaxation began in space group C2/m with 6 atoms in the primitive cell, and ended within 0.03 Å of the higher symmetry of space group P-3m1.", "In our tests on compounds of Rh, Ir, Pd, Pt or Au with oxygen or a halogen, so narrow a gap in r²SCAN+rVV10 was typically 45 to 65% narrower than HSE06's, which may itself be too wide."]}, "run_times": {"this_property": ["Our DFT code, r²SCAN+rVV10 single point with band energies (6 atoms, 120 k-points, bands at 86 k-points): 21 s on 4 vCPUs (Intel Xeon).", "Our DFT code, r²SCAN+rVV10 single point with band energies, 4 runs (6 atoms, 120 k-points): from 12 s (bands at 320 k-points) to 16 s (bands at 261 k-points) on 16 vCPUs (Intel Xeon), summing to 56 s.", "BoltzTraP2, band interpolation and Boltzmann transport (6 atoms, 4 bands, 608 irreducible k-points): 6 s on 4 vCPUs (AMD EPYC).", "Together these used 17 vCPU-minutes."]}}